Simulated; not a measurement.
{"formula": "BaCuAsF", "space_group": "P4/nmm", "property": "relaxed structure and formation energy", "method": {"name": "r²SCAN", "program": "dft", "known_error": "On compounds other than oxides and halides in our tests, it missed measured formation enthalpies by 0.06 eV per atom and volumes by 1.6% on average. Its competing phases and elements may have used any of our builds. Put on one zero, their energies agreed within 0.13 meV per atom in nine of ten, but about one magnetic run in fifty ended in another state."}, "notes": ["A learned potential took the relaxation's first steps, and DFT finished it. No distortion of lower symmetry was looked for, except any that an order of spins or orbitals brings, so the crystal may be unstable against one.", "The hull is built from a list of measured and predicted phases of these elements, in the same method. Most of those were relaxed by a learned potential and then loosely by DFT, which in a few left the potential's cell as it was.", "In our tests the cohesive energies of 22 transition metals missed by 0.4 eV per atom on average, and a compound carries its elements' errors in proportion.", "The states at the Fermi level are averaged over about 0.1 eV.", "The formation energy is relative to bcc Ba, fcc Cu, black As (not its usual form) and F₂ molecules.", "Our list of phases has no other structure of this formula, so none was compared."], "values": {"formation_energy_eV_per_atom": -1.947, "energy_above_hull_meV_per_atom": 11, "cohesive_energy_eV_per_atom": 4.37, "band_gap_eV": 0.0, "states_at_fermi_level_per_eV_per_atom": 0.34, "unenhanced_sommerfeld_coefficient_mJ_per_K2_per_mol_of_atoms": 0.81, "density_g_per_cm3": 5.99, "volume_Å3_per_atom": 20.42, "magnetic_order": "none", "dimensions_of_bonding": 3, "is_polar": false, "nearest_neighbours_Å": {"Cu–As": 2.45, "Ba–F": 2.64}, "neighbours": {"Ba": "4 F at 2.64 Å and 4 As at 3.48 Å [BaF₄As₄ square antiprism; 1 more As at 4.16 Å]", "Cu": "4 As at 2.45 Å and 4 Cu at 3.01 Å [CuAs₄ tetrahedron, angles 104 to 121°]", "As": "4 Cu at 2.45 Å and 4 Ba at 3.48 Å", "F": "4 Ba at 2.64 Å"}, "shortest_distances_of_other_pairs_Å": {"Ba–Cu": 3.64}, "lowest_mixture_of_other_formulas": [{"formula": "Ba2Cu3As4", "space_group": "Ibam", "share_of_atoms": 0.562, "formation_energy_eV_per_atom": -0.692, "structure_is_by_analogy": true}, {"formula": "BaF2", "space_group": "Fm-3m", "share_of_atoms": 0.375, "formation_energy_eV_per_atom": -4.183, "structure_is_from": "the Materials Project"}, {"formula": "Cu", "share_of_atoms": 0.062}], "energy_above_that_mixture_meV_per_atom": 11}, "structure": {"origin_choice": 2, "cell": {"a": 4.256, "c": 9.018}, "sites": [["Ba", "2c", 0.25, 0.25, 0.3273], ["Cu", "2a", 0.75, 0.25, 0], ["As", "2c", 0.25, 0.25, 0.8659], ["F", "2b", 0.75, 0.25, 0.5]], "relaxed_in": "r²SCAN", "before_relaxation": {"source": "a calculated one, made by putting other elements into a structure from the Materials Project or the Crystallography Open Database and relaxing it with the learned potential PET-OMat", "space_group": "P4/nmm", "origin_choice": 2, "cell": {"a": 4.296, "c": 9.034}, "sites": [["Ba", "2c", 0.25, 0.25, 0.3257], ["Cu", "2a", 0.75, 0.25, 0], ["As", "2c", 0.25, 0.25, 0.8616], ["F", "2b", 0.75, 0.25, 0.5]]}}, "notes_on_the_results": {"notes": ["Through its 4 As and 4 F, Ba shares faces with 4 Ba, edges with 4 Ba and 4 Cu, and corners with 4 Ba and 8 Cu. Through its 4 As, Cu shares edges with 4 Ba and 4 Cu, and corners with 8 Ba and 4 Cu (Cu–As–Cu 121°).", "No lower state came from starting with parallel or opposed spins."]}, "run_times": {"relaxation_and_ground_state": ["The learned potential PET-MAD, first guess at the structure, which DFT may not use (8 atoms): 12 s on 4 vCPUs (AMD EPYC).", "r²SCAN single point, 2 runs (8 atoms): 8 s (64 k-points, spin-polarised) and 9 s (512 k-points) on 4 vCPUs (AMD EPYC 9R45).", "r²SCAN relaxation (8 atoms, 256 k-points, 6 steps): 37 s on 4 vCPUs (Intel Xeon Platinum 8375C).", "r²SCAN single point, 7 runs (8 atoms, light settings): from 10 s (294 k-points) to 26 s (294 k-points, spin-polarised) on 4 vCPUs (AMD EPYC), summing to 1.7 min.", "r²SCAN single point, 4 runs (16 atoms, spin-polarised, light settings): from 13 s (196 k-points) to 21 s (192 k-points) on 16 vCPUs (AMD EPYC), summing to 63 s.", "r²SCAN single point with band energies (8 atoms, 294 k-points, bands at 144 k-points): 41 s on 4 vCPUs (Intel Xeon Platinum 8259CL).", "Together these used 31 vCPU-minutes."]}}